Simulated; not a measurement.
{"formula": "CHKN2", "space_group": "P2_12_12_1", "property": "surface energy and band edges", "of": {"face": "(0 1 1)", "termination": "H, with H at 0.12 Å and N at 0.30 Å beneath it as cut"}, "method": {"name": "r²SCAN+rVV10 on a slab, with HSE06 for the band edges that are marked so", "program": "dft", "known_error": "In our tests on ten faces, ionisation energies were on average 0.4 eV off in HSE06 and 0.8 in r²SCAN, and up to 1.1 and 1.7 too low (MgO), and seven faces' affinities 0.3 and 0.4 eV off on average, and up to 0.9 and 1.2; the surface energy is untested."}, "notes": ["The band edges are the crystal's own, and leave out the face's states in the gap.", "The cut breaks 18.1 K–N (2.88 to 3.19 Å) and 4.5 K–C (2.98 Å) bonds per nm², besides 4.5 H···N (2.00 Å) hydrogen bonds, for the two new faces together.", "The slab is bare and stoichiometric. A learned potential (PET-OMat) chose its cut and starting positions, from which r²SCAN+rVV10 relaxed it, with its middle held. A reconstruction may have been missed.", "The remaining notes are on the crystal's structure and ground state.", "The gap in r²SCAN+rVV10 is typically 20 to 30% too narrow, by our tests."], "caution": "Some of these results are doubtful; see the notes after them.", "values": {"surface_energy_J_per_m2": 0.3, "ionisation_energy_eV": 5.11, "electron_affinity_eV": 0.7, "ionisation_energy_hse06_eV": 5.68, "electron_affinity_hse06_eV": 0.33, "gap_at_face_eV": 3.97, "filled_surface_states_above_valence_top_eV": 0.43, "tensile_surface_stress_averaged_over_directions_N_per_m": 0.1, "outer_atoms_move_out_from_slab_middle_A": {"H": 0.26}}, "structure": {"cell": {"a": 7.059, "b": 8.863, "c": 8.89}, "sites": [["K", "4a", 0.0087, 0.2463, 0.1452], ["K", "4a", 0.2384, 0.106, 0.5094], ["C", "4a", 0.0185, 0.2548, 0.8097], ["C", "4a", 0.2291, 0.4413, 0.4951], ["N", "4a", 0.114, 0.4335, 0.3972], ["N", "4a", 0.1152, 0.8499, 0.703], ["N", "4a", 0.1324, 0.1574, 0.8301], ["N", "4a", 0.1371, 0.5607, 0.0908], ["H", "4a", 0.0752, 0.9533, 0.7442], ["H", "4a", 0.1729, 0.5209, 0.1955]], "relaxed_in": "r²SCAN+rVV10", "starting_structure": "a measured one from the Crystallography Open Database", "slab": {"atoms": 120, "thickness_A": 18.8, "surface_cell": {"a": 7.06, "b": 12.55, "gamma": 90.0}}}, "ground_state": {"method": "r²SCAN+rVV10", "program": "dft", "energy_above_hull_meV_per_atom": 21, "magnetic_order": "none"}, "notes_on_the_results": {"notes": ["Relaxing moves H atoms by up to 1.5 Å, so the values are of a face that has rearranged, and may no longer end as it was cut.", "Another cut of this face gives 0.3 J/m²."]}, "run_times": {"this_property": ["The learned potential PET-OMat, first guess at the structure, which DFT may not use (40 atoms): 23 s on 4 vCPUs (AMD EPYC).", "The learned potential PET-OMat, screening and relaxations of candidate slabs, 4 runs: from 4.3 min (at most 128 atoms, 1 face) to 24 min (at most 128 atoms, 11 faces) on 16 vCPUs (AMD EPYC), summing to 53 min.", "r²SCAN+rVV10 relaxation in a fixed cell, 10 runs (6 k-points, cell with vacuum): from 42 s (80 atoms, 8 steps) to 1.8 min (80 atoms, 17 steps) on 16 vCPUs (AMD EPYC), summing to 13 min.", "r²SCAN+rVV10 single point, 18 runs: from 6 s (40 atoms, 24 k-points) to 44 s (120 atoms, 9 k-points, cell with vacuum) on 16 vCPUs (AMD EPYC), summing to 7.2 min.", "r²SCAN+rVV10 single point with band energies, 6 runs: from 10 s (40 atoms, 3×3×3 k-mesh, bands at 1 k-point) to 2.0 min (120 atoms, 6 k-points, bands at 14 k-points, cell with vacuum) on 16 vCPUs (AMD EPYC), summing to 8.6 min.", "HSE06 single point, 6 runs: from 34 s (40 atoms, 3×3×3 k-mesh) to 76 s (80 atoms, 4 k-points, cell with vacuum) on 16 vCPUs (AMD EPYC), summing to 5.8 min.", "Together these used 23 vCPU-hours.", "These runs were for 5 cuts of its faces together."]}}